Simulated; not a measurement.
{"formula": "TiTaO4", "space_group": "P2_1/c", "property": "magnetic ground state among collinear orders", "method": {"name": "r²SCAN+U (U = 1.4 eV on Ti)", "program": "dft", "known_error": "On oxides and halides with a U in our tests, it told rightly whether a magnet has a net moment or is an antiferromagnet in 158 of 184, missed measured ordered moments by 0.3 μB on average, and gave an order to 10 of 11 that really have none. Its competing phases and elements may have used one too. Put on one zero, their energies agreed within 0.13 meV per atom in nine of ten, but about one magnetic run in fifty ended in another state."}, "notes": ["The moments are spins alone, and a site's is that within a sphere whose radius is about 0.4 of its atom's shortest bond.", "The values with spin–orbit coupling rest on a further run, with no atom moved and the spins started along c. All the others leave it out.", "A U can give moments to a compound with one d electron that really has none, as it does the metal SrVO₃, and VO₂, whose ions really pair."], "caution": "Some of these results are doubtful; see the notes after them.", "structure": {"cell": {"a": 5.619, "b": 4.714, "c": 5.643, "beta": 113.39}, "sites": [["Ti", "2a", 0, 0, 0], ["Ta", "2d", 0.5, 0, 0.5], ["O", "4e", 0.1637, 0.1968, 0.366], ["O", "4e", 0.3587, 0.7078, 0.6668]], "relaxed_in": "r²SCAN+U (U = 1.4 eV on Ti)", "starting_structure": "a calculated one from the Alexandria database"}, "values": {"magnetic_order": "antiferromagnetic", "kind_of_order_is_decided_in_this_method": true, "net_moment_μB_per_formula_unit": 0.0, "site_moments_μB": {"Ti": [0.69, -0.69]}, "with_spin_orbit": {"sizes_of_spin_moments_μB": {"Ti": 0.69}}, "without_it_on_the_same_k_points": {"sizes_of_spin_moments_μB": {"Ti": 0.69}}, "list_of_orders": [{"order": "the ground state's order (spins opposed in none of the Ti–Ti pairs at 3.68 Å, none at 4.71 Å, all at 5.62 Å and none at 5.64 Å)", "energy_meV_per_magnetic_atom": -4.1}, {"order": "parallel spins", "energy_meV_per_magnetic_atom": 0}, {"order": "spins opposed in half of the Ti–Ti pairs at 3.68 Å, all at 4.71 Å, none at 5.62 Å and all at 5.64 Å", "energy_meV_per_magnetic_atom": 0.1}, {"order": "spins opposed in half of the Ti–Ti pairs at 3.68 Å, none at 4.71 Å, none at 5.62 Å and all at 5.64 Å", "energy_meV_per_magnetic_atom": 0.1}, {"order": "spins opposed in all of the Ti–Ti pairs at 3.68 Å, none at 4.71 Å, all at 5.62 Å and none at 5.64 Å", "energy_meV_per_magnetic_atom": 4.0}]}, "ground_state": {"method": "r²SCAN+U", "program": "dft", "energy_above_hull_meV_per_atom": 0}, "notes_on_the_results": {"notes": ["By their coarse meshes of k-points, the list's energies can be several meV off.", "Spins are parallel out to 4.71 Å, and opposed in all of the Ti–Ti pairs at 5.62 Å and in none at 5.64 Å. The spins form alternating (100) layers, 5.2 Å apart.", "This is the lowest state found from 11 collinear starts. The list's distances and energies, per Ti, are from rougher runs with fewer k-points, on the structure relaxed from parallel spins. With the two compared states relaxed and with the full k-points, this state lies 4.1 meV per Ti below parallel spins. The list leaves out further states, from +0.2 up.", "The electrons with a U may settle in several states, and this is the lowest that a search found in this cell."]}}